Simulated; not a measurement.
{"formula": "Pd4PtIn", "space_group": "Cmmm", "property": "relaxed structure and formation energy", "method": {"name": "r²SCAN", "program": "dft", "known_error": "On alloys and other crystals with few anions or none in our tests, it missed measured formation enthalpies by 0.05 eV per atom and volumes by 1.5% on average. Its competing phases and elements may have used any of our builds. Put on one zero, their energies agreed within 0.13 meV per atom in nine of ten, but about one magnetic run in fifty ended in another state."}, "notes": ["A learned potential took the relaxation's first steps, and DFT finished it. No distortion of lower symmetry was looked for, except any that an order of spins or orbitals brings, so the crystal may be unstable against one.", "The values with spin–orbit coupling rest on a further run, with no atom moved. All the others leave it out.", "The hull is built from a list of measured and predicted phases of these elements, in the same method. Most of those were relaxed by a learned potential and then loosely by DFT, which in a few left the potential's cell as it was.", "In our tests the cohesive energies of 22 transition metals missed by 0.4 eV per atom on average, and a compound carries its elements' errors in proportion.", "The states at the Fermi level are averaged over about 0.1 eV.", "A label such as Pd1 counts that element's sites, in the structure's order.", "The formation energy is relative to fcc Pd (ferromagnetic in r²SCAN, unlike the real metal; the moments lower that metal by about 10 meV per Pd atom), fcc Pt and tetragonal In.", "Our list of phases has no other structure of this formula, so none was compared."], "values": {"formation_energy_eV_per_atom": -0.327, "energy_above_hull_meV_per_atom": 23, "cohesive_energy_eV_per_atom": 4.41, "band_gap_eV": 0.0, "states_at_fermi_level_per_eV_per_atom": 0.9, "unenhanced_sommerfeld_coefficient_mJ_per_K2_per_mol_of_atoms": 2.13, "density_g_per_cm3": 13.0, "volume_Å3_per_atom": 15.66, "magnetic_order": "none", "formation_energy_with_spin_orbit_eV_per_atom": -0.32, "band_gap_with_spin_orbit_eV": 0.0, "states_at_fermi_level_with_spin_orbit_per_eV_per_atom": 0.88, "dimensions_of_bonding": 3, "is_polar": false, "nearest_neighbours_Å": {"Pd–Pd": 2.75, "Pd–In": 2.78, "Pd–Pt": 2.79}, "neighbours": {"Pd1": "8 Pd (2 at 2.75, 2 at 2.78 and 4 at 2.86 Å), 2 Pt at 2.79 Å and 2 In at 2.81 Å [cuboctahedron]", "Pd2": "8 Pd (2 at 2.77, 2 at 2.78 and 4 at 2.86 Å), 2 In at 2.78 Å and 2 Pt at 2.80 Å [cuboctahedron]", "Pt": "8 Pd (4 at 2.79 and 4 at 2.80 Å) and 4 In at 2.86 Å [cuboctahedron]", "In": "8 Pd (4 at 2.78 and 4 at 2.81 Å) and 4 Pt at 2.86 Å [cuboctahedron]"}, "lowest_mixture_of_other_formulas": [{"formula": "Pd4Pt2In", "space_group": "C2/m", "share_of_atoms": 0.583, "formation_energy_eV_per_atom": -0.305, "structure_is_from": "Alexandria"}, {"formula": "Pd4In", "space_group": "I4/m", "share_of_atoms": 0.417, "formation_energy_eV_per_atom": -0.414, "structure_is_from": "our own calculations"}], "energy_above_that_mixture_meV_per_atom": 23}, "structure": {"cell": {"a": 4.016, "b": 11.514, "c": 4.064}, "sites": [["Pd", "4i", 0, 0.3315, 0], ["Pd", "4j", 0, 0.1669, 0.5], ["Pt", "2a", 0, 0, 0], ["In", "2c", 0.5, 0, 0.5]], "relaxed_in": "r²SCAN", "before_relaxation": {"source": "a calculated one from the Alexandria database", "space_group": "Cmmm", "cell": {"a": 4.063, "b": 11.673, "c": 4.08}, "sites": [["Pd", "4i", 0, 0.3318, 0], ["Pd", "4j", 0, 0.167, 0.5], ["Pt", "2a", 0, 0, 0], ["In", "2c", 0.5, 0, 0.5]]}}, "notes_on_the_results": {"notes": ["The relaxed crystal is itself among the listed phases, one from Alexandria.", "No lower state came from starting with parallel or opposed spins. The first, coarse run had moments, which died in the relaxation."]}, "run_times": {"relaxation_and_ground_state": ["The learned potential PET-MAD, first guess at the structure, which DFT may not use (6 atoms): 14 s on 4 vCPUs (AMD EPYC).", "r²SCAN single point, 17 runs: from 8 s (6 atoms, 324 k-points, light settings) to 35 s (12 atoms, 210 k-points, spin-polarised, light settings) on 4 vCPUs (AMD EPYC), summing to 4.6 min.", "r²SCAN single point, 2 runs (12 atoms, spin-polarised, light settings): 10 s (200 k-points) and 44 s (270 k-points) on 16 vCPUs.", "r²SCAN relaxation, 3 runs (6 atoms, 5 steps): from 11 s (900 k-points) to 16 s (400 k-points, spin-polarised) on 16 vCPUs (AMD EPYC), summing to 42 s.", "r²SCAN single point with band energies (6 atoms, 480 k-points, bands at 358 k-points): 8 s on 16 vCPUs (AMD EPYC).", "r²SCAN single point with density of states (6 atoms, 300 k-points, 2,400-point k-mesh for the density of states): 19 s on 4 vCPUs (AMD EPYC).", "r²SCAN+SOC single point with density of states (6 atoms, 300 k-points, 2,400-point k-mesh for the density of states): 23 s on 16 vCPUs (AMD EPYC).", "Together these used 54 vCPU-minutes."]}}